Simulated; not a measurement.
{"formula": "In(OH)3", "space_group": "R-3", "property": "relaxed structure and ground state", "method": {"name": "BEEF-vdW", "program": "VASP 6.6.1", "in_general": "The crystal is relaxed with density functional theory in VASP, a plane-wave PAW code, using BEEF-vdW, a nonlocal van der Waals functional that was trained on molecules, solids and surfaces, with spin. DFT starts from a learned potential's guess (PET-MAD or PET-OMat) where that lies near the starting structure, and from the starting structure too where the guess goes far. A few collinear magnetic orders are tried wherever a moment survives, and the relaxation keeps the starting symmetry unless such an order lowers it. All this is at 0 K, for perfectly ordered crystals, without zero-point energy, spin–orbit coupling or a Hubbard U. VASP gives the energies, forces and stresses, and our own optimiser moves the atoms and the cell, with the stress corrected for the finite cutoff.", "caveats": ["The real crystal is cubic, with each H in one of two places at random. This is an ordered model of it."]}, "structure": {"cell": {"a": 11.582, "c": 7.007}, "sites": [["In", "3a", 0, 0, 0], ["In", "9e", 0.5, 0, 0], ["O", "18f", 0.0094, 0.1627, 0.1762], ["O", "18f", 0.0516, 0.272, 0.6003], ["H", "18f", 0.0195, 0.5974, 0.6551], ["H", "18f", 0.0683, 0.8802, 0.7387]], "relaxed_in": "BEEF-vdW", "starting_structure": "a calculated one from the Materials Project", "before_relaxation": {"space_group": "R-3", "cell": {"a": 11.299, "c": 6.842}, "sites": [["In", "3a", 0, 0, 0], ["In", "9e", 0.5, 0, 0], ["O", "18f", 0.0059, 0.1628, 0.1761], ["O", "18f", 0.0541, 0.2744, 0.6059], ["H", "18f", 0.0256, 0.6002, 0.6485], ["H", "18f", 0.0758, 0.8808, 0.7379]]}}, "values": {"volume_Å3_per_atom": 9.69, "density_g_per_cm3": 4.06, "formation_energy_eV_per_atom": -1.196, "band_gap_eV": 2.88, "least_direct_gap_eV": 2.92, "magnetic_order": "none"}, "notes_on_the_results": {"notes": ["Relaxed In(OH)₃: space group R-3, 28 atoms in the primitive cell, 9.69 Å³ per atom, 4.06 g/cm³", "Neighbours: In1 has 6 O at 2.21 Å [InO₆ octahedron]. In2 has 6 O (4 at 2.20 and 2 at 2.24 Å) [InO₆ octahedron, angles 87 to 93°]. O1 has 1 H at 0.98 Å and 2 In at 2.20 and 2.21 Å (In–O–In 135°). O2 has 1 H at 0.98 Å and 2 In at 2.20 and 2.24 Å (In–O–In 134°). H1 has 1 O at 0.98 Å, and faces 1 O at 1.98 Å (O–H···O 177°). H2 has 1 O at 0.98 Å, and faces 1 O at 1.81 Å (O–H···O 172°).", "Formation energy: −1.196 eV per atom, from tetragonal In (space group I4/mmm), O₂ molecules and H₂ molecules.", "Magnetism: no moments survive from a start with parallel spins.", "Band gap (BEEF-vdW): 2.88 eV, indirect, from the zone-boundary point k = (0, 1, 0.5) to Γ. The least direct gap is 2.92 eV, at Γ. Here k is in the reciprocal axes of the conventional cell."]}, "run_times": {"this_calculation": ["The learned potential PET-MAD, first guess at the structure, which DFT may not use (28 atoms): 15 s on 4 vCPUs (AMD EPYC).", "VASP, BEEF-vdW single point, 2 runs (28 atoms): 62 s (3×3×3 k-mesh, spin-polarised, light settings) and 2.4 min (80 k-points) on 32 vCPUs.", "The learned potential PET-OMat, finite-difference Hessian to precondition DFT's relaxation (28 atoms): 10 s on 4 vCPUs (Intel Xeon).", "VASP, BEEF-vdW relaxation (28 atoms, 3×3×3 k-mesh, 4 steps): 2.8 min on 32 vCPUs (AMD EPYC).", "VASP, BEEF-vdW single point with band energies (28 atoms, 32 k-points, bands at 47 k-points): 4.2 min on 32 vCPUs (Intel Xeon).", "Together these used 5.6 vCPU-hours."]}}